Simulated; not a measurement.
{"formula": "Pd5Au2Sn", "space_group": "I4/mmm", "property": "band gap", "method": {"name": "HSE06, without phonons or spin–orbit coupling", "program": "dft", "known_error": "In our tests HSE06 closed several narrow gaps, of up to 0.3 eV, and an optical one of 0.75 eV. A zero can also be false where the real crystal has a lower symmetry."}, "values": {"band_gap_eV": 0.0, "band_gap_with_spin_orbit_eV": null}, "structure": {"cell": {"a": 4.124, "c": 15.127}, "sites": [["Pd", "2a", 0, 0, 0], ["Pd", "8g", 0, 0.5, 0.1221], ["Au", "4e", 0, 0, 0.2487], ["Sn", "2b", 0, 0, 0.5]], "relaxed_in": "r²SCAN", "starting_structure": "a calculated one from the Alexandria database"}, "ground_state": {"method": "r²SCAN", "program": "dft", "energy_above_hull_meV_per_atom": 0, "band_gap_eV": 0.0, "band_gap_with_spin_orbit_eV": 0.0, "magnetic_order": "none"}, "notes_on_the_results": {"notes": ["HSE06 with spin–orbit coupling wasn't run, since so plain a metal would have no gap with it either."]}, "run_times": {"this_property": ["HSE06 single point with band energies (8 atoms, 147 k-points, bands at 11 k-points): 93 s on 16 vCPUs (AMD EPYC)."]}}